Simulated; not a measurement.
{"formula": "Bi2SnS4", "space_group": "Pnma", "property": "refractive index and optical absorption", "method": {"name": "r²SCAN with spin–orbit coupling, by independent particles, with the shift that would give HSE06's gap without the coupling, and without excitons, local fields or phonons", "program": "dft", "known_error": "In our tests it missed 15 measured gaps of compounds of Tl, Pb or Bi by 0.4 eV on average, mostly too low, and eight refractive indices were 4% too high."}, "notes": ["Each transition is smeared by 0.1 eV, which limits how well an onset is placed.", "The remaining notes are on the crystal's structure and ground state.", "The ground state's band edges weren't searched for again with spin–orbit coupling, so its gap with that may be too wide. The ground state's two gaps alone don't show whether spin–orbit coupling has inverted the bands.", "Without spin–orbit coupling, the gap in r²SCAN+rVV10 of a compound of Pb, Bi or Po can be far wider than the real one, as it is in PbTe and Bi₂Te₃.", "With spin–orbit coupling a gap in r²SCAN+rVV10 is usually too narrow, unless the bands are inverted, so it needn't be nearer the real one than the gap without."], "caution": "The crystal's structure or ground state is in some doubt; see the notes after the results.", "values": {"refractive_index_at_long_wavelengths": 4.02, "electronic_permittivity": 16.2, "refractive_index_at_589_nm": 4.54, "refractive_index_at_589_nm_by_polarisation": {"along a": 4.23, "along b": 4.72, "along c": 4.67}, "birefringence_at_long_wavelengths": 0.396, "birefringence_at_589_nm": 0.491, "abbe_number": null, "onset_of_direct_absorption_at_1_per_μm_eV": 0.92, "onset_above_band_gap_eV": 0.21, "onset_of_direct_absorption_at_10_per_μm_eV": 1.61, "direct_absorption_at_589_nm_per_μm": 33, "efficiency_of_an_ideal_solar_cell_0.5_μm_thick_by_direct_absorption_percent": 20.3}, "structure": {"cell": {"a": 11.884, "b": 4.042, "c": 14.425}, "sites": [["Bi", "4c", 0.0694, 0.25, 0.1069], ["Bi", "4c", 0.0949, 0.25, 0.5977], ["Sn", "4c", 0.2345, 0.25, 0.8428], ["S", "4c", 0.0221, 0.25, 0.7872], ["S", "4c", 0.0548, 0.25, 0.4069], ["S", "4c", 0.2614, 0.25, 0.2058], ["S", "4c", 0.3441, 0.25, 0.4839]], "relaxed_in": "r²SCAN+rVV10", "starting_structure": "a guess, made by putting other elements into another crystal's structure, and relaxing or resizing it with learned potentials"}, "ground_state": {"method": "r²SCAN+rVV10", "program": "dft", "energy_above_hull_meV_per_atom": 21, "magnetic_order": "none"}, "notes_on_the_results": {"notes": ["Every transition is moved up by 0.24 eV, which without the coupling would make the least direct gap 1.13 eV, as in HSE06. The coupling narrows r²SCAN's least direct gap by 0.35 eV, to 0.53 eV, which the shift makes 0.77 eV. It narrows r²SCAN's band gap by 0.37 eV, and the same change turns the 1.08 eV in HSE06 into 0.71 eV.", "Some polarisation reaches 1 per μm at 0.87 eV, and at 1.04 eV all of them do, a spread of 0.17 eV. By axis, it is first reached at 1.04 eV along a, 0.90 eV along b and 0.87 eV along c.", "Up to 8 eV, the mean ε₂, smoothed by 0.1 eV, has a peak of 21 at 3.1 eV.", "Light of 589 nm lies above the direct gap, so the index there is the real part of a complex one, which we haven't tested and which can change fast with the wavelength. The mean index doesn't rise from 656 nm to 486, where it is 4.79 and 4.27, so it has no Abbe number.", "Sunlight (AM1.5G) offers 60.4 mA/cm² above the band gap of 0.71 eV, of which a film 500 nm thick on a mirror, with no reflection at its front, absorbs 51.9 by direct transitions. With only the radiative loss of a perfect absorber with that gap, a film's efficiency would be 20.3%.", "Without the coupling, by the same functional and shift, absorption would reach 1 per μm at 1.43 eV, which is 0.35 eV above its band gap of 1.08 eV; the spread between polarisations would be 0.25 eV; at 589 nm the absorption would be 13 per μm and the index 4.96; a film's efficiency would be 23.1%.", "The remaining notes are on the crystal's structure and ground state.", "Learned potentials relaxed some other structures of this formula and put them higher, and DFT didn't calculate them, so one may still be lower."]}, "run_times": {"this_property": ["r²SCAN single point (28 atoms, 12 k-points): 16 s on 4 vCPUs (AMD EPYC).", "r²SCAN single point (28 atoms, 56 k-points): 16 s on 16 vCPUs (AMD EPYC).", "r²SCAN single point with band energies, 3 runs (28 atoms, 40 k-points): from 13 s (bands at 7 k-points) to 36 s (bands at 74 k-points) on 16 vCPUs (AMD EPYC), summing to 69 s.", "HSE06 single point with band energies (28 atoms, 12 k-points, bands at 8 k-points): 40 s on 32 vCPUs (AMD EPYC).", "r²SCAN+SOC single point with band energies (28 atoms, 24 k-points, with a search for the band edges over many further k-points): 44 s on 16 vCPUs (AMD EPYC).", "r²SCAN+SOC ground state and band symmetries (28 atoms, 48 k-points): 9.5 min on 16 vCPUs (AMD EPYC).", "r²SCAN+SOC single point with independent-particle optics (28 atoms, 48 k-points, 384-point k-mesh for the optics, 524 bands): 15 min on 16 vCPUs (AMD EPYC).", "r²SCAN single point with independent-particle optics, 2 runs (28 atoms, 262 bands): 73 s (60 k-points, 30-point k-mesh for the optics, k·p interpolation between the k-points) and 2.3 min (48 k-points, 384-point k-mesh for the optics) on 16 vCPUs (AMD EPYC).", "Together these used 8.4 vCPU-hours."]}}